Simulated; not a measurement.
{"formula": "SiC", "space_group": "P6_3mc", "property": "core-level binding energy in X-ray photoemission", "of": {"line": "Si 2p3/2"}, "method": {"name": "HSE06 without the valence electrons' spin–orbit coupling, with a core electron taken out of one atom in a supercell of 72 atoms, and the valence electrons relaxed (ΔSCF)", "program": "our DFT code", "known_error": "In our tests without moments, this calculation in HSE06 missed 25 measured lines of B to Ti by 0.45 eV on average, mostly on the low side."}, "notes": ["The hole leaves the supercell charged. Our DFT code adds 0.34 eV for its periodic images, with the electrons' permittivity of 6.5 to 6.8 that it gives in r²SCAN.", "Counted from the valence band's top, an energy tells as much of that top as of the atom's charge, and a spectrum that is counted from the Fermi level would lie higher.", "The sites of Si are numbered as the structure lists them, and a value without a site is the mean over its atoms.", "The energies are the calculation's own, with no measured line to set their scale. In the supercell, our DFT code's search for a lower state of the electrons was off. Satellites, vibrations and surfaces are left out.", "The remaining notes are on the crystal's structure and ground state.", "A crystal with this formula and space group has been made, but this one began from another, predicted structure, and needn't have the same arrangement of atoms.", "The gap in r²SCAN is typically 20 to 30% too narrow, by our tests."], "caution": "The crystal's structure or ground state is in some doubt; see the notes after the results.", "values": {"binding_energy_from_the_valence_band_top_eV": 98.84, "binding_energy_from_the_valence_band_top_by_site_eV": {"Si1": 98.82, "Si2": 98.86}, "counted_from": "the valence band's top"}, "structure": {"cell": {"a": 3.078, "c": 10.076}, "sites": [["Si", "2a", 0, 0, 0], ["Si", "2b", "1/3", "2/3", 0.2501], ["C", "2a", 0, 0, 0.1874], ["C", "2b", "1/3", "2/3", 0.4381]], "relaxed_in": "r²SCAN", "starting_structure": "a calculated one from the Alexandria database"}, "ground_state": {"method": "r²SCAN", "program": "our DFT code", "energy_above_hull_meV_per_atom": 0, "magnetic_order": "none"}, "notes_on_the_results": {"notes": ["The same calculation in plain r²SCAN gives a mean of 100.94 eV. Part of that difference is the core's own, and alike in all of the element's crystals.", "The remaining notes are on the crystal's structure and ground state.", "Another structure of this formula is level with the crystal within the error of its estimate. The estimate rests on a stored DFT result in VASP's r²SCAN, shifted by a fit to the scale of our DFT code's r²SCAN. Only the shift depends on a structure that a learned potential relaxed."]}, "run_times": {"this_property": ["Our DFT code, HSE06 single point (8 atoms, 72 k-points): 7 s on 16 vCPUs (AMD EPYC).", "Our DFT code, r²SCAN DFPT permittivity and Born charges with their ground state (8 atoms, 300 k-points, 300-point k-mesh for the density and further k-points of its own for the field's response): 8 s on 4 vCPUs (AMD EPYC).", "pydefect, image-charge correction: 2 s on 4 vCPUs (AMD EPYC).", "Our DFT code, HSE06 ΔSCF core-level binding energy from a ground state and a spin-polarised core-hole run, 2 runs (72 atoms, 2×2×2 k-mesh): 5.3 to 6.6 min each on 16 vCPUs (AMD EPYC).", "Our DFT code, r²SCAN single point (8 atoms, 72 k-points): 4 s on 4 vCPUs (AMD EPYC).", "Our DFT code, r²SCAN ΔSCF core-level binding energy from a ground state and a spin-polarised core-hole run, 2 runs (72 atoms, 2×2×2 k-mesh): 24 to 27 s each on 16 vCPUs (AMD EPYC).", "Together these used 3.4 vCPU-hours."]}}